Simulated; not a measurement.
{"reaction": "TiBr4 + NH3 → TiBr3(NH2) + HBr", "what": "Exchange of Br in titanium tetrabromide with NH3, in the gas", "ligands": {"NH2": "amido"}, "about": "Each species is calculated as one uncharged molecule in vacuum, in its lowest form found, whatever its form in a real solid, liquid or vapour. Molecules are chosen to fill series, and some have never been made.", "series": ["Exchange of Br in MBr4 with NH3, in the gas", "Exchange of X in TiX4 with NH3, in the gas", "Exchange of Br in TiBr4 with a co-reactant, in the gas"], "method": {"program": "The DFT code, in Gaussian basis sets, with all electrons and scalar relativity (X2C).", "structures": "Shapes, conformers and spins were searched with the learned potential OrbMol-v2. The lowest few of each spin were then relaxed in PBE0-D3(BJ), which also gave the harmonic vibrations. That used x2c-TZVPPall on C and H, and the energies' basis on other atoms.", "energies": "Single points on those structures, each with a search for lower electronic states, in x2c-TZVPPall (quadruple zeta from K on) with added diffuse functions, and with no counterpoise correction. Open shells are unrestricted, and so is a singlet where that lowers it. Each species has the spin that is lowest in ωB97M-V, which is the main method. ωB97M(2) is a double hybrid.", "CCSD(T)": "On restricted Hartree–Fock orbitals, in x2c-TZVPPall, plus MP2's change on going to x2c-QZVPPall with added diffuse functions. Hf to Hg instead have cc-pwCVTZ-PP and cc-pwCVQZ-PP, with core potentials. The valence is correlated, with any shells just under it, and the rest is frozen. It isn't extrapolated to a complete basis.", "thermal_terms": "An ideal gas at 1 bar, of rigid rotors with PBE0-D3(BJ)'s unscaled harmonic vibrations. The entropy of modes under about 100 cm⁻¹ is damped by Grimme's formula. Only one conformer counts, so entropies and free energies of floppy molecules are rough. All the methods share these terms, and the spin–orbit shift.", "charges_and_bond_orders": "Intrinsic charges and spin populations come from the DFT code's own form of intrinsic atomic orbitals, and bond orders are Wiberg–Mayer indices in similar orbitals.", "spin_orbit_coupling": "Only degenerate radicals' first-order lowering is counted, from their PBE0 orbitals, or for a free atom from the DFT code's built-in PBE atom."}, "check_against_measurements": "This reaction counts as unchecked, as the check had too few cases like it. On 30 measured exchange enthalpies (nearly all the mean, per ligand, of replacing all of a centre's halides, methyls or hydrides with HF or water), ωB97M-V is off by a mean of 5 kJ/mol (11%), and passes the marks that were set beforehand.", "check_of_the_search": "Of 139 random reactions that were searched again, with 2.5 times the effort and other random starts, 0 of 263 species and 2 of 32 saddles came out over 4 kJ/mol lower. The largest fall in a barrier was 41 kJ/mol (13%). The reaction enthalpies moved by a mean of 0.1 kJ/mol (0.04%). That leaves out 1 whose repeat hadn't ended.", "products_less_reactants": {"enthalpy_at_298_K_kJ_per_mol": {"ωB97M-V": 54.9, "PBE0-D3(BJ)": 65.2, "r²SCAN-D4": 68.1, "ωB97M(2)": 73.6, "CCSD(T)": 62.4}, "agreement": "The 5 values agree on its sign. They span 19 kJ/mol, or 34% of ωB97M-V's.", "its_parts_kJ_per_mol": {"ωB97M-V electronic energy": 67.7, "spin–orbit shift": 0.0, "PBE0-D3(BJ) zero-point energy": -13.4, "heating to 298 K": 0.7}, "PBE0-D3(BJ)_entropy_at_298_K_J_per_mol_K": 26, "ωB97M-V_Gibbs_energy_at_1_bar_kJ_per_mol": {"298 K": 47, "500 K": 41, "700 K": 33}, "D3(BJ)_dispersion's_part_of_PBE0's_value_kJ_per_mol": 1.8}, "barrier": {"path": "One step, in the reactant's spin, in which one molecule of the co-reactant binds to the centre, and passes a hydrogen to the leaving ligand's donor atom. No other mechanism was searched, and one may be faster. Any complex of the two reactants isn't calculated here. Where a Lewis acid meets a base such as NH3 or H2O, the barrier from their complex can be higher by 100 kJ/mol or more.", "search": "It's the lowest found in 16 tries with the learned potential OrbMol-v2, refined in PBE0-D3(BJ). It was followed downhill to both sides in PBE0-D3(BJ) too.", "check_against_measurements": "This kind of step is unchecked, as the check had no such case. A check on 9 measured activation energies (of β-hydride elimination from alkyls of B, Al and Ga, and of the decay of SiH4, Si2H6 and GeH4) missed its marks, as only 5 gave a saddle in PBE0. With ωB97M-V added for such saddles, 9 of the same cases give one, and ωB97M-V is off by a mean of 10 kJ/mol (6.3%), and most on Si2H6, whose saddle lies under its products. Its changes between like molecules are 83% off, and too few are clear for a verdict.", "from_the_separate_reactants_to_the_saddle_without_tunnelling": {"enthalpy_at_298_K_kJ_per_mol": {"ωB97M-V": 80.0, "PBE0-D3(BJ)": 67.2, "r²SCAN-D4": 65.1, "ωB97M(2)": 91.8, "CCSD(T)": 82.3}, "agreement": "The 5 values agree on its sign. They span 27 kJ/mol, or 33% of ωB97M-V's.", "its_parts_kJ_per_mol": {"ωB97M-V electronic energy": 91.5, "spin–orbit shift": 0.0, "PBE0-D3(BJ) zero-point energy": -7.3, "heating to 298 K": -4.1}, "PBE0-D3(BJ)_entropy_at_298_K_J_per_mol_K": -130, "ωB97M-V_Gibbs_energy_at_1_bar_kJ_per_mol": {"298 K": 119, "500 K": 146, "700 K": 173}, "D3(BJ)_dispersion's_part_of_PBE0's_value_kJ_per_mol": -10.1}, "saddle_in_PBE0-D3(BJ)": {"imaginary_wavenumber_cm⁻¹": 324, "breaking": [{"bond": "N–H", "length_Å": 1.242, "order": 0.47}, {"bond": "Ti–Br", "length_Å": 3.737, "order": 0.12}], "forming": [{"bond": "Br–H", "length_Å": 1.723, "order": 0.46}, {"bond": "Ti–N", "length_Å": 1.97, "order": 0.75}], "moving_hydrogen's_intrinsic_charge_e": 0.23, "centre's_intrinsic_charge_e": 1.17, "atoms_Å": "Ti 0.000 0.000 0.000; Br 1.045 -1.984 -0.498; Br 1.591 1.502 0.755; Br -1.694 -0.111 1.548; Br -2.637 -1.398 -2.249; N -0.715 0.773 -1.665; H -1.550 -0.085 -1.997; H -1.224 1.648 -1.578; H -0.066 0.856 -2.443"}}, "rates": {"method": "Transition-state theory for this one path, with no tunnelling or recrossing, for a free precursor molecule in 100 Pa of the co-reactant. It's capped where the step or its reverse would outrun the collisions of hard spheres 5 Å across. Where the two bind by over about 90 kJ/mol, most of the precursor can be held as their complex, and reacts more slowly than this. It's the forward rate alone, in the high-pressure limit, so a small molecule at a reactor's pressure can be far slower, and a surface far faster. The rates aren't checked against measurements, and an error of 10 kJ/mol changes one 8-fold at 300 °C. The methods share their entropies, whose error can be tenfold too, and isn't in the spread.", "200 °C": {"log10_of_the_rate_per_s": {"ωB97M-V": -5.8, "PBE0-D3(BJ)": -4.3, "r²SCAN-D4": -4.1, "ωB97M(2)": -7.1, "CCSD(T)": -6.0}, "spread_across_methods_in_powers_of_ten": 2.9, "in_ωB97M-V": {"set_by": "the saddle", "ΔH_kJ_per_mol": 81, "log10_of_the_prefactor_of_exp(−ΔH/RT)_per_s": 3.2}}, "300 °C": {"log10_of_the_rate_per_s": {"ωB97M-V": -4.2, "PBE0-D3(BJ)": -3.0, "r²SCAN-D4": -2.8, "ωB97M(2)": -5.2, "CCSD(T)": -4.4}, "spread_across_methods_in_powers_of_ten": 2.4, "in_ωB97M-V": {"set_by": "the saddle", "ΔH_kJ_per_mol": 82, "log10_of_the_prefactor_of_exp(−ΔH/RT)_per_s": 3.3}}, "400 °C": {"log10_of_the_rate_per_s": {"ωB97M-V": -3.0, "PBE0-D3(BJ)": -2.0, "r²SCAN-D4": -1.9, "ωB97M(2)": -3.9, "CCSD(T)": -3.2}, "spread_across_methods_in_powers_of_ten": 2.1, "in_ωB97M-V": {"set_by": "the saddle", "ΔH_kJ_per_mol": 83, "log10_of_the_prefactor_of_exp(−ΔH/RT)_per_s": 3.4}}}, "species": [{"species": "TiBr4", "name": "titanium tetrabromide", "formula": "Br4Ti", "spin": "singlet", "starts_relaxed": {"by the learned potential": 16, "by DFT, until clearly higher": 3}, "in_PBE0-D3(BJ)": {"bonds_to_the_centre": [{"ligand": "Br", "count": 4, "distances_Å": {"Ti–Br": 2.311}, "bond_order": 1.12, "relaxed_force_constant_N_per_m": 223, "ligand's_intrinsic_charge_e": -0.26}], "angles_degrees": {"Br–Ti–Br": [109, 110]}, "centre's_charge_e": {"intrinsic": 1.04, "Bader": 1.91}, "dipole_moment_D": 0.0, "highest_filled_level_eV": -8.73, "orbital_gap_eV": 5.1, "zero_point_energy_kJ_per_mol": 11.0, "entropy_at_298_K_J_per_mol_K": 387, "strongest_harmonic_infrared_bands_[cm⁻¹,km/mol]": [[399, 279]], "atoms_Å": "Ti 0.000 0.000 0.000; Br 1.681 -1.258 -0.967; Br 0.692 2.196 0.197; Br -0.484 -0.845 2.096; Br -1.889 -0.092 -1.327"}}, {"species": "NH3", "name": "ammonia", "formula": "H3N", "smiles": "N", "spin": "singlet"}, {"species": "TiBr3(NH2)", "name": "amidotribromotitanium", "formula": "H2Br3NTi", "spin": "singlet", "starts_relaxed": {"by the learned potential": 24, "by DFT, until clearly higher": 3}, "in_PBE0-D3(BJ)": {"bonds_to_the_centre": [{"ligand": "Br", "count": 2, "distances_Å": {"Ti–Br": 2.331}, "bond_order": 1.06, "relaxed_force_constant_N_per_m": 193, "ligand's_intrinsic_charge_e": -0.32}, {"ligand": "Br", "count": 1, "distances_Å": {"Ti–Br": 2.342}, "bond_order": 1.01, "relaxed_force_constant_N_per_m": 204, "ligand's_intrinsic_charge_e": -0.34}, {"ligand": "NH2", "count": 1, "distances_Å": {"Ti–N": 1.837}, "bond_order": 1.22, "relaxed_force_constant_N_per_m": 386, "ligand's_intrinsic_charge_e": -0.2}], "angles_degrees": {"Br–Ti–Br": [109, 110, 114], "Br–Ti–N": [107, 109]}, "centre's_charge_e": {"intrinsic": 1.17, "Bader": 2.0}, "dipole_moment_D": 2.81, "highest_filled_level_eV": -8.14, "orbital_gap_eV": 4.97, "zero_point_energy_kJ_per_mol": 72.3, "entropy_at_298_K_J_per_mol_K": 407, "strongest_harmonic_infrared_bands_[cm⁻¹,km/mol]": [[380, 86], [451, 228], [746, 117], [1501, 65], [3553, 126]], "atoms_Å": "Ti 0.000 0.000 0.000; Br 0.433 -2.218 -0.571; Br -0.790 1.289 -1.775; Br 1.938 0.981 0.875; N -1.307 -0.015 1.291; H -1.446 -0.765 1.954; H -1.952 0.747 1.458"}}, {"species": "HBr", "name": "hydrogen bromide", "formula": "HBr", "smiles": "Br", "spin": "singlet"}], "run_times": ["search over shapes, conformers and spins, with the learned potential OrbMol-v2, 4 runs (2 to 7 atoms): 10 to 27 s each on 4 vCPUs (AMD EPYC).", "PBE0-D3(BJ) relaxations and vibrations, in the DFT code, 4 runs (2 to 7 atoms): 6 to 925 s each on 4 vCPUs (AMD EPYC).", "single points in four functionals, with PBE0's charges and bond orders, in the DFT code, 4 runs (2 to 7 atoms): 10 to 184 s each on 4 vCPUs (AMD EPYC).", "CCSD(T) in a triple-zeta basis, and MP2 in a quadruple-zeta one, in the DFT code, 3 runs (5 to 9 atoms): 56 to 269 s each on 16 vCPUs (AMD EPYC).", "CCSD(T) in a triple-zeta basis, and MP2 in a quadruple-zeta one, in the DFT code, 2 runs (2 to 4 atoms): 3 s each on 4 vCPUs (AMD EPYC).", "search for the saddle point, with the learned potential OrbMol-v2 (9 atoms): 91 s on 4 vCPUs (AMD EPYC).", "PBE0-D3(BJ) saddle search and vibrations, in the DFT code (9 atoms): 932 s on 8 vCPUs (AMD EPYC).", "single points in four functionals, with PBE0's charges and bond orders, in the DFT code (9 atoms): 333 s on 8 vCPUs (AMD EPYC)."]}